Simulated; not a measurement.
{"formula": "Rb2AuAs", "space_group": "Cmcm", "property": "band gap under pressure", "method": {"name": "r²SCAN+rVV10, from cells of slightly less and more volume with the shape and atoms relaxed, at 0 K", "program": "dft", "known_error": "In our tests of r²SCAN on nine mostly stiff crystals without moments, the gap's dE/d ln V was on average 1.0 eV from the measured one and its dE/dP 7 meV per GPa, though a soft crystal's error per GPa can be many times that."}, "notes": ["The slopes leave out spin–orbit coupling, which can change them.", "The remaining notes are on the crystal's structure and ground state.", "The gap in r²SCAN+rVV10 is typically 20 to 30% too narrow, by our tests."], "caution": "Some of these results are doubtful; see the notes after them.", "structure": {"cell": {"a": 10.345, "b": 7.727, "c": 6.365}, "sites": [["Rb", "8g", 0.1708, 0.348, 0.25], ["Au", "4a", 0, 0, 0], ["As", "4c", 0, 0.7504, 0.25]], "relaxed_in": "r²SCAN+rVV10", "starting_structure": "a calculated one, made by putting other elements into a structure from the Materials Project or the Crystallography Open Database and relaxing it with the learned potential PET-OMat"}, "values": {"gap_slope_with_pressure_meV_per_GPa": -46.1, "gap_slope_with_log_volume_eV": 0.99, "least_direct_gap_slope_with_log_volume_eV": 0.99, "hydrostatic_bulk_modulus_GPa": 21.6}, "ground_state": {"method": "r²SCAN+rVV10", "program": "dft", "energy_above_hull_meV_per_atom": 0, "band_gap_eV": 1.2, "band_gap_with_spin_orbit_eV": 1.12, "magnetic_order": "none"}, "notes_on_the_results": {"notes": ["With 2% less and more volume (steps of 0.02 in ln V), and the shape and atoms relaxed, the pressure changes by +0.45 and −0.41 GPa, which is a bulk modulus of 21.6 GPa. Each 1% of volume changes a by 0.34%, b by 0.07% and c by 0.59%.", "The r²SCAN+rVV10 gap changes by −21 meV when squeezed and by +19 meV when stretched, so dE/d ln V is 0.99 eV and dE/dP is −46.1 meV per GPa.", "The gap stays direct, so the least direct gap has nearly the same slope.", "A slope of under 1 eV in the volume is within the method's error, so even its sign is unsure."]}, "run_times": {"this_property": ["r²SCAN+rVV10 relaxation in a fixed cell, 6 runs (8 atoms, 144 k-points): from 10 s (1 step) to 17 s (4 steps) on 16 vCPUs (Intel Xeon), summing to 77 s.", "r²SCAN+rVV10 single point with band energies, 3 runs (8 atoms, 36 k-points): from 16 s (bands at 39 k-points) to 20 s (bands at 58 k-points) on 4 vCPUs (Intel Xeon), summing to 52 s.", "Together these used 24 vCPU-minutes."]}}